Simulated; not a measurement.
{"property": "how strain changes a point defect's energies", "host": "B2 RuAl", "formula": "RuAl", "defect": "Au on a site of Ru", "symbol": "Au_Ru", "method": "Plane-wave PAW DFT, in a supercell of 128 sites with 6×6×6 k-points, Methfessel–Paxton smearing of 0.2 eV and the defect's own symmetry, at 0 K and without vibrations, dispersion or spin–orbit coupling. It started on that site and was rattled and relaxed, and no other site was searched. PBEsol relaxed the atoms to 0.005 eV/Å without strain, and to 0.01 at each strain of the series. r²SCAN and RPBE each moved the atoms again, without strain. Each method has its own lattice and elastic constants, and its cutoff's middle is 390 eV in PBEsol, 450 eV in r²SCAN and 390 eV in RPBE. Each relaxed cell was searched for lower electronic states of that symmetry. A strained one starts from the unstrained structure and magnetic order, so another form may come lower under strain. Dipoles come from the stress less the perfect supercell's, averaged over the defect's own symmetry.", "known_error": "On about 4×4×4 k-points the main method (PBEsol, or RPBE in Fe, Co and Ni) missed 63 measured volumes of solutes and vacancies in elemental metals by just over 25% of their mean size on average, with every clear sign right, which narrowly fails a mark that was set beforehand. It was worst in iron and for both vacancies that were checked, whose contractions came out about twice the measured ones. No compound was checked. The series' departures from straight lines depend on the k-mesh, and are unsure.", "definitions": "Strain and stress are positive in tension. The conventional cell's a lies along x and its b in the plane of x and y, and tensors are listed as xx, yy, zz, yz, xz and xy. The elastic dipole is minus the formation energy's slope in the strain, with the atoms' chemical potentials fixed. The relaxation volume is that energy's slope in the pressure, where 1 Å³ is 6.24 meV/GPa. It's the crystal's change of volume at a fixed number of sites. An atom's listed neighbours are only its nearest, and may leave out bonds that are over about a tenth longer. Under biaxial strain the crystal is a film on the named plane with a free face, and under uniaxial stress a bar along the named direction with free sides, both by linear elasticity.", "notes": [], "host_crystal": {"space_group": "Pm-3m", "a_b_c_Å": {"PBEsol": [2.976, 2.976, 2.976], "r²SCAN": [2.983, 2.983, 2.983], "RPBE": [3.021, 3.021, 3.021]}, "volume_per_atom_Å3": {"PBEsol": 13.18, "r²SCAN": 13.27, "RPBE": 13.79}, "bulk_modulus_GPa": {"PBEsol": 219, "r²SCAN": 221, "RPBE": 194}, "elastic_constants_in_PBEsol_GPa": {"C11": 337, "C12": 160, "C44": 136}}, "structure_in_PBEsol": {"point_group_within_0.04_Å": "m-3m", "in_words": "One Au has 8 Al at 2.67 Å and 6 Ru at 2.95 Å, and lies on a site of Ru, which in the perfect crystal has 8 neighbours at a mean 2.58 Å.", "nearest_atoms_Å": ["Au 0.00 0.00 0.00", "Al 1.54 1.54 1.54", "Al -1.54 1.54 1.54", "Al 1.54 1.54 -1.54", "Al -1.54 1.54 -1.54", "Al -1.54 -1.54 1.54", "Al 1.54 -1.54 1.54", "Al -1.54 -1.54 -1.54", "Al 1.54 -1.54 -1.54", "Ru 0.00 0.00 2.95", "Ru 2.95 0.00 0.00", "Ru -2.95 0.00 0.00", "Ru 0.00 0.00 -2.95", "Ru 0.00 2.95 0.00", "Ru 0.00 -2.95 0.00"]}, "Bader_charges_and_volumes_in_PBEsol": "Au -1.68 e and 21.8 Å³; the perfect host's Al +1.95 e and 5.3 Å³; the perfect host's Ru -1.95 e and 21.1 Å³", "elastic_dipole_eV": {"PBEsol": [4.3, 4.3, 4.3, 0.0, 0.0, 0.0], "r²SCAN": [4.5, 4.5, 4.5, 0.0, 0.0, 0.0], "RPBE": [4.4, 4.4, 4.4, 0.0, 0.0, 0.0]}, "relaxation_volume_Å3": {"PBEsol": 3.2, "r²SCAN": 3.3, "RPBE": 3.7}, "slopes_of_the_formation_energy": {"meV_per_%_of_biaxial_strain": {"(0 0 1)": {"PBEsol": -46, "r²SCAN": -49, "RPBE": -47}}, "meV_per_%_of_strain_under_uniaxial_stress": {"[1 0 0]": {"PBEsol": -15, "r²SCAN": -17, "RPBE": -16}}}, "agreement_of_the_methods": "Each of the defect's volumes and slopes has 3 methods. Of the 3 that aren't close to zero, they agree on every sign, and their range is a median 8% of the largest size.", "series_in_PBEsol": {"hydrostatic_pressure": {"volume_change_%": [-1.5, 0.0, 1.5], "pressure_GPa": [3.41, 0.0, -3.17], "defect": {"change_in_formation_energy_meV": [66, 0, -65], "mean_distance_from_Au_to_its_8_nearest_Al_Å": [2.656, 2.672, 2.687]}}, "biaxial_strain_on_(0 0 1)": {"strain_%": [-2.0, -1.0, 0.0, 1.0, 2.0], "stress_GPa": [-7.35, -3.56, 0.0, 3.35, 6.53], "volume_change_per_unit_strain": 1.05, "defect": {"change_in_formation_energy_meV": [104, 49, 0, -42, -74], "mean_distance_from_Au_to_its_8_nearest_Al_Å": [2.649, 2.66, 2.672, 2.682, 2.693]}}, "uniaxial_stress_along_[1 0 0]": {"strain_%": [-1.0, 0.0, 1.0], "stress_GPa": [-2.4, 0.0, 2.28], "volume_change_per_unit_strain": 0.36, "defect": {"change_in_formation_energy_meV": [17, 0, -14], "mean_distance_from_Au_to_its_8_nearest_Al_Å": [2.668, 2.672, 2.675]}}}, "run_times": ["PBEsol relaxation, in the DFT code (128 atoms): 20 s on 32 vCPUs (AMD EPYC).", "PBEsol relaxation and search for lower states of the perfect supercell, in the DFT code (128 atoms): 69 s on 32 vCPUs (AMD EPYC).", "PBEsol relaxation and search for lower states, in the DFT code (128 atoms): 308 s on 32 vCPUs (AMD EPYC).", "PBEsol relaxations and searches for lower states under strain of the perfect supercell, in the DFT code, 3 runs (128 atoms): 167 to 805 s each on 32 vCPUs (AMD EPYC).", "PBEsol relaxations and searches for lower states under strain, in the DFT code, 3 runs (128 atoms): 668 to 1,980 s each on 32 vCPUs (AMD EPYC, AMD EPYC 9755, Intel Xeon).", "r²SCAN relaxation and search for lower states of the perfect supercell, in the DFT code (128 atoms): 114 s on 32 vCPUs (AMD EPYC).", "r²SCAN relaxation and search for lower states, in the DFT code (128 atoms): 886 s on 32 vCPUs (AMD EPYC 9755).", "RPBE relaxation and search for lower states of the perfect supercell, in the DFT code (128 atoms): 80 s on 32 vCPUs (AMD EPYC).", "RPBE relaxation and search for lower states, in the DFT code (128 atoms): 373 s on 32 vCPUs (Intel Xeon)."]}